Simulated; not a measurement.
{"series": "Crystals in F-43m with 1 Ag, 1+1 Li and 1 X in the primitive cell: Hall coefficients", "what_changes": "the element X, and at times its site or the structure's type", "about": "These values are gathered from the members' own records, and the series may have further members that aren't given here. A pair of members is compared in the methods that have both. The methods disagree on it if two put it in opposite orders, each by more than any stated margin, and it's otherwise too close to tell if one is within that margin. Signs are counted likewise. A percentage is null where the mean size is within the margin. Agreement between methods doesn't show that they're right.", "quantities": [{"quantity": "the mean weak-field Hall coefficient at 295 K, for equal mean free paths, in 1e-10 m³/C", "methods_and_checks": ["Plane-wave PAW DFT, on perfect crystals at zero pressure, some of which may really be disordered, or stable only at another pressure or temperature. The main method is r²SCAN. Every method takes the main one's 0 K lattice. The transport is semiclassical, and the scattering isn't calculated: all states are assumed to have equal paths. The mean is a third of the Hall tensor's trace, and is negative for electrons. Our Hall coefficients missed their lab check, which was fixed beforehand for equal paths. In 15 nonmagnetic compounds at room temperature, two of them silicides and none an aluminide, the main method's differed from the measured ones by a median 59%, with one sign wrong, and 5 of 14 elements' signs were wrong too. For equal times the compounds' differed by 57%, with no sign wrong. With the phonons' own scattering they differed by 39%, with no sign wrong, in the 14 that gave a value. Most of the measurements are of films or were read off figures, and three doubtful ones were left out. Other studies of three of our worst misses, which we looked for only afterwards, differ from those used by up to tenfold and lie nearer to ours, so these figures may overstate our errors up to twofold."], "members": [{"member": "Li2AgAl (F-43m)", "note": "In HSE06 the program warned of a possible lower state, with a gap or unpaired spins, though true metals can get that warning too. None was searched for.", "r²SCAN": 0.615, "PBEsol": 0.611, "LAK": 0.624, "HSE06": 0.616, "r²SCAN with spin–orbit coupling": 0.613}, {"member": "Li2AgIn (F-43m)", "note": "In HSE06 the program warned of a possible lower state, with a gap or unpaired spins, though true metals can get that warning too. None was searched for.", "r²SCAN": 0.664, "PBEsol": 0.659, "LAK": 0.682, "HSE06": 0.668, "r²SCAN with spin–orbit coupling": 0.673}, {"member": "Li2AgSn (F-43m)", "r²SCAN": 2.41, "PBEsol": 2.36, "LAK": 2.44, "HSE06": 2.41, "r²SCAN with spin–orbit coupling": 2.49}, {"member": "Li2AgPb (F-43m)", "r²SCAN": 2.38, "PBEsol": 2.34, "LAK": 2.39, "HSE06": 2.38, "r²SCAN with spin–orbit coupling": 3.03}], "agreement": {"margin": 0.05, "all methods": {"on_each_member's_sign": {"agree": 4, "disagree": 0}, "on_each_pair's_order": {"agree": 4, "disagree": 0, "too_close_to_tell": 2}}, "PBEsol against r²SCAN": {"on_each_member's_sign": {"agree": 4, "disagree": 0}, "on_each_pair's_order": {"agree": 4, "disagree": 0, "too_close_to_tell": 2}, "mean_difference": -0.0248, "mean_absolute_difference_as_percent_of_the_mean_size": 1.6, "mean_absolute_difference_in_changes_between_members_as_percent_of_their_mean_size": 2.4}, "LAK against r²SCAN": {"on_each_member's_sign": {"agree": 4, "disagree": 0}, "on_each_pair's_order": {"agree": 4, "disagree": 0, "too_close_to_tell": 2}, "mean_difference": 0.0168, "mean_absolute_difference_as_percent_of_the_mean_size": 1.1, "mean_absolute_difference_in_changes_between_members_as_percent_of_their_mean_size": 1.0}, "HSE06 against r²SCAN": {"on_each_member's_sign": {"agree": 4, "disagree": 0}, "on_each_pair's_order": {"agree": 4, "disagree": 0, "too_close_to_tell": 2}, "mean_difference": 0.00125, "mean_absolute_difference_as_percent_of_the_mean_size": 0.1, "mean_absolute_difference_in_changes_between_members_as_percent_of_their_mean_size": 0.2}, "r²SCAN with spin–orbit coupling against r²SCAN": {"on_each_member's_sign": {"agree": 4, "disagree": 0}, "on_each_pair's_order": {"agree": 4, "disagree": 0, "too_close_to_tell": 2}, "mean_difference": 0.184, "mean_absolute_difference_as_percent_of_the_mean_size": 12.2, "mean_absolute_difference_in_changes_between_members_as_percent_of_their_mean_size": 28.5}}}, {"quantity": "the mean weak-field Hall coefficient at 295 K, for equal relaxation times, in 1e-10 m³/C", "methods_and_checks": ["Plane-wave PAW DFT, on perfect crystals at zero pressure, some of which may really be disordered, or stable only at another pressure or temperature. The main method is r²SCAN. Every method takes the main one's 0 K lattice. The transport is semiclassical, and the scattering isn't calculated: all states are assumed to have equal times. The mean is a third of the Hall tensor's trace, and is negative for electrons. Our Hall coefficients missed their lab check, which was fixed beforehand for equal paths. In 15 nonmagnetic compounds at room temperature, two of them silicides and none an aluminide, the main method's differed from the measured ones by a median 59%, with one sign wrong, and 5 of 14 elements' signs were wrong too. For equal times the compounds' differed by 57%, with no sign wrong. With the phonons' own scattering they differed by 39%, with no sign wrong, in the 14 that gave a value. Most of the measurements are of films or were read off figures, and three doubtful ones were left out. Other studies of three of our worst misses, which we looked for only afterwards, differ from those used by up to tenfold and lie nearer to ours, so these figures may overstate our errors up to twofold."], "members": [{"member": "Li2AgAl (F-43m)", "note": "In HSE06 the program warned of a possible lower state, with a gap or unpaired spins, though true metals can get that warning too. None was searched for.", "r²SCAN": 0.738, "PBEsol": 0.767, "LAK": 0.675, "HSE06": 0.7, "r²SCAN with spin–orbit coupling": 0.737}, {"member": "Li2AgIn (F-43m)", "note": "In HSE06 the program warned of a possible lower state, with a gap or unpaired spins, though true metals can get that warning too. None was searched for.", "r²SCAN": 1.04, "PBEsol": 1.08, "LAK": 0.914, "HSE06": 0.986, "r²SCAN with spin–orbit coupling": 1.02}, {"member": "Li2AgSn (F-43m)", "r²SCAN": 2.14, "PBEsol": 2.16, "LAK": 2.11, "HSE06": 2.13, "r²SCAN with spin–orbit coupling": 2.12}, {"member": "Li2AgPb (F-43m)", "r²SCAN": 2.44, "PBEsol": 2.5, "LAK": 2.37, "HSE06": 2.4, "r²SCAN with spin–orbit coupling": 2.21}], "agreement": {"margin": 0.05, "all methods": {"on_each_member's_sign": {"agree": 4, "disagree": 0}, "on_each_pair's_order": {"agree": 6, "disagree": 0}}, "PBEsol against r²SCAN": {"on_each_member's_sign": {"agree": 4, "disagree": 0}, "on_each_pair's_order": {"agree": 6, "disagree": 0}, "mean_difference": 0.0373, "mean_absolute_difference_as_percent_of_the_mean_size": 2.3, "mean_absolute_difference_in_changes_between_members_as_percent_of_their_mean_size": 2.1}, "LAK against r²SCAN": {"on_each_member's_sign": {"agree": 4, "disagree": 0}, "on_each_pair's_order": {"agree": 6, "disagree": 0}, "mean_difference": -0.0723, "mean_absolute_difference_as_percent_of_the_mean_size": 4.5, "mean_absolute_difference_in_changes_between_members_as_percent_of_their_mean_size": 4.8}, "HSE06 against r²SCAN": {"on_each_member's_sign": {"agree": 4, "disagree": 0}, "on_each_pair's_order": {"agree": 6, "disagree": 0}, "mean_difference": -0.0355, "mean_absolute_difference_as_percent_of_the_mean_size": 2.2, "mean_absolute_difference_in_changes_between_members_as_percent_of_their_mean_size": 2.2}, "r²SCAN with spin–orbit coupling against r²SCAN": {"on_each_member's_sign": {"agree": 4, "disagree": 0}, "on_each_pair's_order": {"agree": 6, "disagree": 0}, "mean_difference": -0.0678, "mean_absolute_difference_as_percent_of_the_mean_size": 4.3, "mean_absolute_difference_in_changes_between_members_as_percent_of_their_mean_size": 11.1}}}, {"quantity": "the mean weak-field Hall coefficient at 295 K, for the phonons' own scattering, in 1e-10 m³/C", "methods_and_checks": ["Plane-wave PAW DFT, on perfect crystals at zero pressure, some of which may really be disordered, or stable only at another pressure or temperature. The main method is r²SCAN. The linearised Boltzmann equation was solved at 295 K, at each functional's own 0 K lattice and without spin–orbit coupling, with harmonic phonons and their couplings from density-functional perturbation theory. It leaves out thermal expansion, anharmonicity, defects and all other scattering. The mean is a third of the Hall tensor's trace, and is negative for electrons. Our Hall coefficients missed their lab check, which was fixed beforehand for equal paths. In 15 nonmagnetic compounds at room temperature, two of them silicides and none an aluminide, the main method's differed from the measured ones by a median 59%, with one sign wrong, and 5 of 14 elements' signs were wrong too. For equal times the compounds' differed by 57%, with no sign wrong. With the phonons' own scattering they differed by 39%, with no sign wrong, in the 14 that gave a value. Most of the measurements are of films or were read off figures, and three doubtful ones were left out. Other studies of three of our worst misses, which we looked for only afterwards, differ from those used by up to tenfold and lie nearer to ours, so these figures may overstate our errors up to twofold."], "members": [{"member": "Li2AgAl (F-43m)", "note": "In HSE06 the program warned of a possible lower state, with a gap or unpaired spins, though true metals can get that warning too. None was searched for.", "r²SCAN": 0.911, "PBEsol": 0.894, "RPBE": 1.09}, {"member": "Li2AgIn (F-43m)", "note": "In HSE06 the program warned of a possible lower state, with a gap or unpaired spins, though true metals can get that warning too. None was searched for.", "r²SCAN": 1.46, "PBEsol": 1.41, "RPBE": 1.61}, {"member": "Li2AgSn (F-43m)", "r²SCAN": 2.51, "PBEsol": 2.42, "RPBE": 2.63}, {"member": "Li2AgPb (F-43m)", "r²SCAN": 2.5, "PBEsol": 2.38, "RPBE": 2.57}], "agreement": {"margin": 0.05, "all methods": {"on_each_member's_sign": {"agree": 4, "disagree": 0}, "on_each_pair's_order": {"agree": 5, "disagree": 0, "too_close_to_tell": 1}}, "PBEsol against r²SCAN": {"on_each_member's_sign": {"agree": 4, "disagree": 0}, "on_each_pair's_order": {"agree": 5, "disagree": 0, "too_close_to_tell": 1}, "mean_difference": -0.0693, "mean_absolute_difference_as_percent_of_the_mean_size": 3.8, "mean_absolute_difference_in_changes_between_members_as_percent_of_their_mean_size": 6.0}, "RPBE against r²SCAN": {"on_each_member's_sign": {"agree": 4, "disagree": 0}, "on_each_pair's_order": {"agree": 5, "disagree": 0, "too_close_to_tell": 1}, "mean_difference": 0.13, "mean_absolute_difference_as_percent_of_the_mean_size": 7.0, "mean_absolute_difference_in_changes_between_members_as_percent_of_their_mean_size": 6.1}}}, {"quantity": "the transverse magnetoresistance at 295 K, in 10 T and for a path of 10 nm, in %", "methods_and_checks": ["Plane-wave PAW DFT, on perfect crystals at zero pressure, some of which may really be disordered, or stable only at another pressure or temperature. The main method is r²SCAN. Every method takes the main one's 0 K lattice. The transport is semiclassical, and the scattering isn't calculated: all states are assumed to have equal paths. It's a mean over three axes at right angles, and has no lab check."], "members": [{"member": "Li2AgAl (F-43m)", "note": "In HSE06 the program warned of a possible lower state, with a gap or unpaired spins, though true metals can get that warning too. None was searched for.", "r²SCAN": 0.47, "PBEsol": 0.47, "LAK": 0.48, "HSE06": 0.48, "r²SCAN with spin–orbit coupling": 0.47}, {"member": "Li2AgIn (F-43m)", "note": "In HSE06 the program warned of a possible lower state, with a gap or unpaired spins, though true metals can get that warning too. None was searched for.", "r²SCAN": 0.47, "PBEsol": 0.46, "LAK": 0.49, "HSE06": 0.48, "r²SCAN with spin–orbit coupling": 0.4}, {"member": "Li2AgSn (F-43m)", "r²SCAN": 0.64, "PBEsol": 0.65, "LAK": 0.62, "HSE06": 0.63, "r²SCAN with spin–orbit coupling": 0.49}, {"member": "Li2AgPb (F-43m)", "r²SCAN": 0.78, "PBEsol": 0.81, "LAK": 0.75, "HSE06": 0.77, "r²SCAN with spin–orbit coupling": 0.42}], "agreement": {"margin": 0.01, "all methods": {"on_each_member's_sign": {"agree": 4, "disagree": 0}, "on_each_pair's_order": {"agree": 3, "disagree": 2, "too_close_to_tell": 1}}, "PBEsol against r²SCAN": {"on_each_member's_sign": {"agree": 4, "disagree": 0}, "on_each_pair's_order": {"agree": 5, "disagree": 0, "too_close_to_tell": 1}, "mean_difference": 0.0075, "mean_absolute_difference_as_percent_of_the_mean_size": 2.1, "mean_absolute_difference_in_changes_between_members_as_percent_of_their_mean_size": 11.8}, "LAK against r²SCAN": {"on_each_member's_sign": {"agree": 4, "disagree": 0}, "on_each_pair's_order": {"agree": 5, "disagree": 0, "too_close_to_tell": 1}, "mean_difference": -0.005, "mean_absolute_difference_as_percent_of_the_mean_size": 3.4, "mean_absolute_difference_in_changes_between_members_as_percent_of_their_mean_size": 16.4}, "HSE06 against r²SCAN": {"on_each_member's_sign": {"agree": 4, "disagree": 0}, "on_each_pair's_order": {"agree": 5, "disagree": 0, "too_close_to_tell": 1}, "mean_difference": 0.0, "mean_absolute_difference_as_percent_of_the_mean_size": 1.7, "mean_absolute_difference_in_changes_between_members_as_percent_of_their_mean_size": 7.3}, "r²SCAN with spin–orbit coupling against r²SCAN": {"on_each_member's_sign": {"agree": 4, "disagree": 0}, "on_each_pair's_order": {"agree": 3, "disagree": 2, "too_close_to_tell": 1}, "mean_difference": -0.145, "mean_absolute_difference_as_percent_of_the_mean_size": 24.6, "mean_absolute_difference_in_changes_between_members_as_percent_of_their_mean_size": 105.5}}}]}